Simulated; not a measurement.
{"formula": "Cs2ZrO3", "space_group": "Cmcm", "property": "lattice thermal conductivity", "of": {"temperature_K": 300}, "method": {"name": "the phonons' Boltzmann equation with three-phonon, four-phonon and isotope scattering, and wave-like tunnelling between branches, on forces from r²SCAN", "program": "The DFT code, phono3py 4.13 and FourPhonon 1.3, with our own scripts for the force constants", "known_error": "In our test of r²SCAN near 300 K on 7 crystals with such strongly damped phonons, it was typically a factor of 1.4 from the measured value, and mostly too low."}, "notes": ["The crystal is taken as perfectly ordered, and any mixing of its elements on one kind of site, as in a solid solution, would usually lower the conductivity, and greatly if their masses differ widely.", "The conductivity is a mean over directions, for the perfect lattice as it is at 0 K, whether or not that survives to this temperature.", "The force constants were fitted to the forces in 118 randomly displaced supercells, with Born charges found by perturbation theory with r²SCAN.", "The strongest bonds set the cubic forces' share, which says little of a loosely held atom.", "The carriers' medians are weighted by the heat that each mode carries, and that of the free path needn't be the product of the other two. These medians follow whichever modes still carry the heat, so more scattering can raise them.", "The carriers' speed along a direction is only its part that way, and the figures that name no direction are of the mean.", "Branches are counted from the lowest at each wavevector.", "The phonons' mesh has 770 wavevectors, and a listed mode's share of the heat is that of all its equivalent wavevectors together. The modes nearest Γ also stand for the longer waves that the mesh misses, so their shares, and those of the lowest frequencies, depend on the mesh. The four-phonon rates are sampled at random, so the lifetime and share of a mode that is scattered mostly that way can be far off.", "Tunnelling between branches is in the conductivity, and is left out of the shares of the heat and of the medians.", "An element's sites are numbered in the order in which the structure lists them.", "Wavevectors q are in the reciprocal axes of the conventional cell.", "The remaining notes are on the crystal's structure and ground state.", "The gap in r²SCAN is typically 20 to 30% too narrow, by our tests."], "caution": "Some of these results are doubtful; see the notes after them.", "values": {"conductivity_W_per_m_K": 1.7, "conductivity_by_axis_W_per_m_K": {"a": 0.76, "b": 0.99, "c": 3.3}, "isotopically_pure_conductivity_W_per_m_K": 1.7, "conductivity_in_100_nm_grains_W_per_m_K": 1.6, "conductivity_by_axis_within_one_100_nm_grain_W_per_m_K": {"a": 0.66, "b": 0.9, "c": 3.1}, "frequency_below_which_heat_is_carried_in_100_nm_grains_cm-1": {"50%": 221, "90%": 448}, "percent_of_heat_by_the_lowest_three_branches_in_100_nm_grains": 23, "lattice_thermal_diffusivity_mm2_per_s": 1.0, "isochoric_heat_capacity_MJ_per_m3_K": 1.63, "heat_carriers": {"median_free_path_nm": 3.6, "median_speed_km_per_s": 2.7, "median_lifetime_ps": 1.2, "percent_of_heat_capacity_that_carries_half_the_heat": 4.8}, "heat_carriers_along_the_best_direction": {"median_speed_km_per_s": 3.4, "median_lifetime_ps": 0.91, "percent_of_heat_capacity_that_carries_half_the_heat": 3.3}, "heat_carriers_along_the_worst_direction": {"median_speed_km_per_s": 1.3, "median_lifetime_ps": 3.6, "percent_of_heat_capacity_that_carries_half_the_heat": 0.46}, "frequency_below_which_heat_is_carried_cm-1": {"50%": 212, "90%": 445}, "percent_of_heat_by_frequency_cm-1": {"0 to 100": 39, "100 to 200": 9, "200 to 300": 23, "300 to 400": 11, "400 to 500": 12, "500 to 600": 4, "over 600": 1}, "percent_of_heat_by_branch": {"1": 8, "2": 10, "3": 10, "4": 2, "5": 2, "6": 2, "7 to 36": 67}, "modes_that_carry_the_most_heat": [{"branch": 3, "at": "q = (0, 0, 1/11)", "equivalent_wavevectors": 2, "frequency_cm-1": 24, "speed_km_per_s": 4.2, "lifetime_ps": 28, "percent_of_heat": 2.1}, {"branch": 3, "at": "q = (1/5, 0, 0)", "equivalent_wavevectors": 2, "frequency_cm-1": 23, "speed_km_per_s": 3.8, "lifetime_ps": 14, "percent_of_heat": 1.1}, {"branch": 28, "at": "q = (1/5, 1/7, 1/11)", "equivalent_wavevectors": 8, "frequency_cm-1": 401, "speed_km_per_s": 13, "lifetime_ps": 0.59, "percent_of_heat": 0.9}, {"branch": 3, "at": "q = (1/5, 1/7, 0)", "equivalent_wavevectors": 4, "frequency_cm-1": 30, "speed_km_per_s": 3.4, "lifetime_ps": 8.8, "percent_of_heat": 0.9}, {"branch": 2, "at": "q = (1/5, 0, 1/11)", "equivalent_wavevectors": 4, "frequency_cm-1": 20, "speed_km_per_s": 2.4, "lifetime_ps": 18, "percent_of_heat": 0.9}, {"branch": 3, "at": "q = (0, 1/7, 0)", "equivalent_wavevectors": 2, "frequency_cm-1": 22, "speed_km_per_s": 3.5, "lifetime_ps": 13, "percent_of_heat": 0.9}, {"branch": 3, "at": "q = (1/5, 0, 1/11)", "equivalent_wavevectors": 4, "frequency_cm-1": 27, "speed_km_per_s": 3.0, "lifetime_ps": 11, "percent_of_heat": 0.9}, {"branch": 3, "at": "q = (1/5, 1/7, 1/11)", "equivalent_wavevectors": 8, "frequency_cm-1": 34, "speed_km_per_s": 2.9, "lifetime_ps": 6.1, "percent_of_heat": 0.8}], "heat_capacity_weighted_anharmonic_linewidth_percent_of_frequency": 4.9, "that_linewidth_without_four_phonon_scattering_percent": 3.2, "cubic_forces_at_classical_thermal_displacements_percent_of_harmonic": 18, "four_phonon_percent_of_heat_carrying_phonons_scattering": 24, "tunnelling_percent_of_conductivity": 13}, "structure": {"cell": {"a": 11.35, "b": 7.73, "c": 5.954}, "sites": [["Cs", "8g", 0.1632, 0.1459, 0.25], ["Zr", "4c", 0, 0.5833, 0.25], ["O", "4c", 0, 0.8313, 0.25], ["O", "8e", 0.3824, 0, 0]], "relaxed_in": "r²SCAN", "starting_structure": "a calculated one from the Materials Project"}, "ground_state": {"method": "r²SCAN", "program": "dft", "energy_above_hull_meV_per_atom": 0, "magnetic_order": "none"}, "notes_on_the_results": {"notes": ["The conductivity would be 32% higher without four-phonon scattering, and 1% lower in the relaxation-time approximation.", "Our own correction for the longest sound waves, which phono3py's mesh samples poorly, gives 5% of the conductivity.", "The grains' walls are taken to scatter every phonon. The conductivity in grains includes 0.22 W/(m K) of tunnelling, which was calculated again with the walls' scattering added to the modes' widths. The values by axis within one grain include tunnelling.", "Tunnelling isn't calculated again for the mean values without four-phonon scattering and with one isotope of each element, but is held at 0.22 W/(m K).", "By the fitted force constants, the lowest optical mode at Γ is 43 cm⁻¹, moving the atoms mostly along c, with 39% of its kinetic energy on O (31% on O1), 31% on Zr and 30% on Cs; and the lowest mode of the waves that double the cell, at q = (0, 0, 1/2), is 25 cm⁻¹, with 89% of its kinetic energy on Cs. Under 40 cm⁻¹ the fit can be off by tens of cm⁻¹, and can hide a weak instability. A mode can be low because its atoms are heavy, so these shares needn't show which atom is held most loosely.", "At 300 K its phonons are strongly damped. Heat then also shifts their frequencies, which is left out, and can change the value by a third or more.", "A separate calculation of its harmonic spectrum, by frozen waves, found no imaginary mode at its own wavevectors."]}, "run_times": {"this_property": ["Drawing of randomly displaced supercells: 1 s on 4 vCPUs (AMD EPYC).", "r²SCAN single point, 52 runs: from 8 s (60 atoms, 4 k-points) to 16 s (60 atoms, 2×2×2 k-mesh) on 16 vCPUs (AMD EPYC), summing to 8.8 min.", "r²SCAN single point, 70 runs: from 11 s (36 atoms, 4 k-points) to 24 s (48 atoms, 4 k-points) on 4 vCPUs (AMD EPYC), summing to 22 min.", "r²SCAN DFPT permittivity and Born charges with their ground state (12 atoms, 36 k-points, further k-points of its own for the field's response): 10 s on 16 vCPUs (AMD EPYC).", "phono3py and FourPhonon, phonon Boltzmann transport with three-phonon scattering and randomly sampled four-phonon processes, after a fit of force constants to given forces (12 atoms, 770 three-phonon q-points): 4.2 min on 16 vCPUs (Intel Xeon).", "Together these used 5.0 vCPU-hours."]}}